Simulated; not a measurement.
{"formula": "Nb2TeS3", "space_group": "Pm", "property": "band gap", "method": {"name": "HSE06, without phonons or spin–orbit coupling", "program": "dft", "known_error": "In our one test on a magnet of a 4d or 5d metal HSE06's gap was about 2 eV wider than the measured one, and in 44 magnetic insulators of 3d metals it missed by 0.7 eV on average."}, "notes": ["Whether the gap is direct is judged in the zone of the magnetic cell, which is 4 times as large as the crystal's primitive cell and folds its bands.", "Spin–orbit coupling, which is left out, may narrow or close this gap.", "In our tests on 257 tellurides, it took 0.2 eV off the gap in the median, and up to 0.6.", "An atomic sphere holds only a third to three quarters of a 4d or 5d ion's spin.", "The remaining notes are on the crystal's structure and ground state.", "r²SCAN+rVV10 can choose the wrong magnetic order, or give one to a crystal that really has none."], "caution": "Some of these results are doubtful; see the notes after them.", "structure": {"cell": {"a": 5.907, "b": 3.423, "c": 7.627, "beta": 121.75}, "sites": [["Nb", "1a", 0, 0, 0], ["Nb", "1b", 0.4835, 0.5, 0.9963], ["Te", "1a", 0.8639, 0, 0.3011], ["S", "1a", 0.5072, 0, 0.7743], ["S", "1b", -0.0066, 0.5, 0.7609], ["S", "1b", 0.3212, 0.5, 0.2385]], "relaxed_in": "r²SCAN+rVV10", "starting_structure": "a calculated one from the Open Quantum Materials Database"}, "values": {"band_gap_eV": 0.55, "gap_type": "indirect", "least_direct_gap_eV": 0.6, "band_gap_with_spin_orbit_eV": null, "sizes_of_the_largest_moments_within_atomic_spheres_μB": {"Nb": 0.52}}, "ground_state": {"method": "r²SCAN+rVV10", "program": "dft", "energy_above_hull_meV_per_atom": 90, "band_gap_eV": 0.2, "band_gap_with_spin_orbit_eV": 0.15, "magnetic_order": "antiferromagnetic"}, "notes_on_the_results": {"notes": ["HSE06 can hold up moments and open a false gap in a compound of a 4d or 5d metal that is really a metal, as many ruthenates and molybdates are.", "HSE06 with spin–orbit coupling isn't set up here for magnets. The change that the coupling makes in r²SCAN+rVV10 would leave a gap of 0.51 eV, but what it does to this partly filled shell there needn't hold in HSE06.", "The remaining notes are on the crystal's structure and ground state.", "The crystal's relaxation moved far from the starting structure.", "In its magnetic order, a distortion shifts atoms by up to 0.01 Å, which is averaged out in the structure that is given.", "Calculated moments can open a gap as narrow as this crystal's in one that is really a metal, as r²SCAN's do in TaSe₂, though a real gap may also be wider."]}, "run_times": {"this_property": ["HSE06 single point with band energies, 3 runs (24 atoms, 18 k-points, spin-polarised): from 78 s (bands at 12 k-points) to 1.9 min (bands at 14 k-points) on 32 vCPUs (AMD EPYC), summing to 5.0 min.", "PBEsol+U single point (24 atoms, 8 k-points, spin-polarised): 22 s on 4 vCPUs (AMD EPYC).", "HSE06 single point (24 atoms, 18 k-points, spin-polarised): 32 s on 32 vCPUs (AMD EPYC).", "Together these used 3.0 vCPU-hours."]}}